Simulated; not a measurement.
{"formula": "Mg17IrAl11", "space_group": "Cm", "property": "electric field gradients and quadrupole couplings", "method": {"name": "r²SCAN", "program": "dft", "known_error": "These runs use's own PAW data, which differ from the ground state's."}, "notes": ["The gradients are for atoms at rest. Vzz is the tensor's principal value of largest size. A coupling is the size of eQVzz/h, for the isotope's tabulated quadrupole moment Q (Stone, IAEA, INDC(NDS)-0833, 2021). A site's number counts its element's sites in the structure's order.", "Spin–orbit coupling is left out, which can move the gradients at and beside Ir. In our tests it moved some heavy elements' by next to nothing, and Bi's in Bi₂Se₃ by over half."], "caution": "Some of these results are doubtful; see the notes after them.", "values": {"sites": {"Mg1": {"Vzz_1e21_V_per_m2": -0.45, "asymmetry": 0.41, "isotope": "25Mg", "quadrupole_coupling_size_MHz": 2.14, "highest_NQR_line_MHz": 0.623}, "Mg2": {"Vzz_1e21_V_per_m2": -0.65, "asymmetry": 0.18, "isotope": "25Mg", "quadrupole_coupling_size_MHz": 3.12, "highest_NQR_line_MHz": 0.931}, "Mg3": {"Vzz_1e21_V_per_m2": -0.61, "asymmetry": 0.69, "isotope": "25Mg", "quadrupole_coupling_size_MHz": 2.95, "highest_NQR_line_MHz": 0.822}, "Mg4": {"Vzz_1e21_V_per_m2": 0.29, "asymmetry": 0.31, "isotope": "25Mg", "quadrupole_coupling_size_MHz": 1.41, "highest_NQR_line_MHz": 0.414}, "Mg5": {"Vzz_1e21_V_per_m2": -1.53, "asymmetry": 0.3, "isotope": "25Mg", "quadrupole_coupling_size_MHz": 7.39, "highest_NQR_line_MHz": 2.18}, "Mg6": {"Vzz_1e21_V_per_m2": 0.48, "asymmetry": 0.56, "isotope": "25Mg", "quadrupole_coupling_size_MHz": 2.33, "highest_NQR_line_MHz": 0.663}, "Mg7": {"Vzz_1e21_V_per_m2": -0.48, "asymmetry": 0.95, "isotope": "25Mg", "quadrupole_coupling_size_MHz": 2.29, "highest_NQR_line_MHz": 0.61}, "Mg8": {"Vzz_1e21_V_per_m2": -0.58, "asymmetry": 0.5, "isotope": "25Mg", "quadrupole_coupling_size_MHz": 2.79, "highest_NQR_line_MHz": 0.8}, "Mg9": {"Vzz_1e21_V_per_m2": -0.92, "asymmetry": 0.73, "isotope": "25Mg", "quadrupole_coupling_size_MHz": 4.45, "highest_NQR_line_MHz": 1.23}, "Mg10": {"Vzz_1e21_V_per_m2": -1.17, "asymmetry": 0.49, "isotope": "25Mg", "quadrupole_coupling_size_MHz": 5.64, "highest_NQR_line_MHz": 1.62}, "Mg11": {"Vzz_1e21_V_per_m2": 0.48, "asymmetry": 0.54, "isotope": "25Mg", "quadrupole_coupling_size_MHz": 2.33, "highest_NQR_line_MHz": 0.665}, "Ir": {"Vzz_1e21_V_per_m2": -3.67, "asymmetry": 0.05, "Vzz_axis": "at 39° to its shortest bond (to Al)", "isotope": "191Ir", "quadrupole_coupling_size_MHz": 72.3, "highest_NQR_line_MHz": 36.2}, "Al1": {"Vzz_1e21_V_per_m2": -2.41, "asymmetry": 0.35, "isotope": "27Al", "quadrupole_coupling_size_MHz": 8.53, "highest_NQR_line_MHz": 2.5}, "Al2": {"Vzz_1e21_V_per_m2": 0.31, "asymmetry": 0.56, "isotope": "27Al", "quadrupole_coupling_size_MHz": 1.11, "highest_NQR_line_MHz": 0.316}, "Al3": {"Vzz_1e21_V_per_m2": -2.0, "asymmetry": 0.17, "isotope": "27Al", "quadrupole_coupling_size_MHz": 7.09, "highest_NQR_line_MHz": 2.11}, "Al4": {"Vzz_1e21_V_per_m2": -0.86, "asymmetry": 0.49, "isotope": "27Al", "quadrupole_coupling_size_MHz": 3.06, "highest_NQR_line_MHz": 0.882}, "Al5": {"Vzz_1e21_V_per_m2": -0.4, "asymmetry": 0.38, "isotope": "27Al", "quadrupole_coupling_size_MHz": 1.42, "highest_NQR_line_MHz": 0.415}, "Al6": {"Vzz_1e21_V_per_m2": 0.41, "asymmetry": 0.67, "isotope": "27Al", "quadrupole_coupling_size_MHz": 1.44, "highest_NQR_line_MHz": 0.402}}}, "structure": {"cell": {"a": 10.406, "b": 14.75, "c": 8.883, "beta": 125.08}, "sites": [["Mg", "2a", 0, 0, 0], ["Mg", "2a", 0.0018, 0, 0.3662], ["Mg", "2a", 0.3216, 0, 0.0711], ["Mg", "2a", 0.355, 0, 0.707], ["Mg", "2a", 0.6197, 0, 0.6462], ["Mg", "4b", 0.0203, 0.3018, 0.6769], ["Mg", "4b", 0.0513, 0.3622, 0.3645], ["Mg", "4b", 0.2054, 0.2005, 0.0474], ["Mg", "4b", 0.3333, 0.3334, 0.3703], ["Mg", "4b", 0.3438, 0.3452, 0.7491], ["Mg", "4b", 0.4453, 0.158, 0.9615], ["Ir", "2a", 0.8289, 0, 0.5479], ["Al", "2a", 0.6473, 0, 0.2033], ["Al", "4b", 0.0008, 0.182, 0.1754], ["Al", "4b", 0.0869, 0.0905, 0.7229], ["Al", "4b", 0.1888, 0.1826, 0.5507], ["Al", "4b", 0.2283, 0.4083, 0.9969], ["Al", "4b", 0.2787, 0.0897, 0.3584]], "relaxed_in": "r²SCAN", "starting_structure": "a calculated one from the Alexandria database"}, "ground_state": {"method": "r²SCAN", "program": "dft", "energy_above_hull_meV_per_atom": 24, "magnetic_order": "none"}, "notes_on_the_results": {"notes": ["At Ir, a coarser mesh of k-points changes the gradient by 5%.", "By Löwdin's projections in the DFT code, Ir's d orbitals hold 8.53 electrons, and dxy + dx²−y² − (dxz + dyz)/2 − dz² is +0.09, with z along the axis of Vzz. These counts move charge from anions to cations, so they compare only between sites with like neighbours, and to about 0.03 electron. A positive imbalance makes Vzz more positive, but uneven p orbitals, which aren't counted, often outweigh it.", "The gradient at Ir is less sure than the known error says.", "At Mg1, Mg2, Mg3, Mg4, Mg5, Mg6, Mg7, Mg8, Mg9, Mg10, Mg11, Al1, Al2, Al3, Al4, Al5 and Al6, a coarser mesh of k-points may change the gradient by up to a quarter, or by 0.04 × 10²¹ V/m² where it is small.", "Where the asymmetry is near 1, Vzz's sign and axis say little."]}, "run_times": {"this_property": ["r²SCAN single point with electric field gradients (29 atoms, 192 k-points): 3.9 min on 4 vCPUs (Intel Xeon).", "r²SCAN single point with electric field gradients on a coarser k-mesh as a check (29 atoms, 105 k-points): 3.2 min on 4 vCPUs (Intel Xeon).", "r²SCAN single point (29 atoms, 180 k-points): 74 s on 16 vCPUs (AMD EPYC).", "Together these used 48 vCPU-minutes."]}}